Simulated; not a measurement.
{"formula": "Ag5AsSe4", "space_group": "P1", "property": "effective masses", "method": {"name": "r²SCAN+rVV10 without spin–orbit coupling or phonons, as the bare bands' conductivity masses, averaged over each edge's carriers at 300 K", "program": "The DFT code and BoltzTraP2 26.3.1", "known_error": "In our tests against HSE06 with spin–orbit coupling, r²SCAN's mean masses were 8% off for the electrons of 12 semiconductors and 13% off for the holes of nine, which were mostly too light."}, "notes": ["A carrier's mass is the harmonic mean over directions.", "The distance to the next band is the least at one k-point, among the states within 0.1 eV of the edge.", "Coordinates of k are in the reciprocal axes of the conventional cell.", "The remaining notes are on the crystal's structure and ground state.", "r²SCAN+rVV10 puts Cu's and Ag's filled d levels too high, so such a compound's gap is typically 0.6 to 1.1 eV too narrow, and can close."], "caution": "Some of these results are doubtful; see the notes after them.", "structure": {"cell": {"a": 4.361, "b": 6.647, "c": 7.8, "alpha": 94.12, "beta": 91.54, "gamma": 80.26}, "sites": [["Ag", "1a", 0, 0, 0], ["Ag", "1a", -0.3231, 0.2963, 0.6479], ["Ag", "1a", 0.2505, 0.983, 0.6653], ["Ag", "1a", 1.1072, 0.5625, 0.8159], ["Ag", "1a", 0.4352, -0.0041, 0.2994], ["As", "1a", 0.1121, 0.5599, 0.3138], ["Se", "1a", -0.0777, 0.2426, 0.3501], ["Se", "1a", 0.4154, 0.2237, 0.9179], ["Se", "1a", 0.8449, 0.7511, 0.5593], ["Se", "1a", 0.7465, 0.7, 0.0988]], "relaxed_in": "r²SCAN+rVV10", "starting_structure": "a calculated one from the Alexandria database"}, "values": {"electron_mass_mₑ": 0.43, "electron_masses_by_direction_mₑ": {"at 20° from [1−1−1]": 0.3, "at 7° from [1−11]": 0.44, "at 22° from [110]": 0.76}, "electron_density_of_states_mass_mₑ": 0.65, "effective_density_of_conduction_states_at_300_K_per_cm3": 1.3e+19, "conduction_bottom_at": "zone-boundary point k = (0.5, 0.5, −0.5)", "distance_to_the_next_conduction_band_eV": 0.53, "hole_mass_mₑ": 0.95, "hole_masses_by_direction_mₑ": {"at 9° from the normal to the bc plane": 0.44, "at 9° from b": 1.2, "at 2° from the normal to the ab plane": 11}, "hole_density_of_states_mass_mₑ": 1.8, "effective_density_of_valence_states_at_300_K_per_cm3": 6e+19, "valence_top_at": "zone-boundary point k = (0, 0.5, 0)", "distance_to_the_next_valence_band_eV": 0.37}, "ground_state": {"method": "r²SCAN+rVV10", "program": "dft", "energy_above_hull_meV_per_atom": 28, "magnetic_order": "none"}, "notes_on_the_results": {"notes": ["HSE06 puts the conduction bottom at zone-boundary point k = (0, 0.5, 0), so the electrons' masses may differ from these.", "The remaining notes are on the crystal's structure and ground state.", "The crystal's relaxation moved far from the starting structure."]}, "run_times": {"this_property": ["r²SCAN+rVV10 single point with band energies, 5 runs (10 atoms, 48 k-points): from 17 s (bands at 122 k-points) to 37 s (bands at 288 k-points) on 16 vCPUs (AMD EPYC), summing to 2.1 min.", "r²SCAN+rVV10 single point with band energies (10 atoms, 48 k-points, bands at 1 k-point): 17 s on 4 vCPUs (AMD EPYC).", "BoltzTraP2, band interpolation and Boltzmann transport (10 atoms, 4 bands, 637 irreducible k-points): 12 s on 4 vCPUs (AMD EPYC).", "Together these used 36 vCPU-minutes."]}}